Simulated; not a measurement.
{"formula": "TaPd12In3", "space_group": "P4/mmm", "property": "optical response and colour of a metal", "method": {"name": "r²SCAN", "program": "dft", "known_error": "In our tests on 21 metals, its reflectance near 633 nm missed the measured one by 4 percentage points in the median, but by 19 to 28 in copper, TiN and AuAl₂, and in an earlier test by 38 in VN."}, "notes": ["The spectrum is that of independent particles, without local fields or spin–orbit coupling. The free electrons' damping isn't calculated, but taken as 0.1 eV. The transitions between bands are smeared by 0.1 eV, and their lifetimes, which would smooth peaks and dips, are left out.", "A reflectance is a flat surface's at normal incidence, and the colour is that of its mirror reflection in daylight. They and ε are means over polarisations. The film is free-standing and has that mean ε, and the sunlight is AM1.5G. The sphere is far smaller than the wavelength, and a value for a range is a mean over photon energy.", "The lowest plasmon is taken as the first energy at which ε₁ rises through zero with an ε₂ under 2, or under 5 if that zero is sharp."], "values": {"unscreened_plasma_energy_of_free_electrons_eV": 3.45, "least_unscreened_plasma_energy_over_polarisations_eV": 2.24, "polarisation_of_plasmon_and_onset": "across c", "lowest_plasmon_eV": null, "interband_onset_eV": null, "reflectance_percent": {"450 nm": 56, "550 nm": 65, "633 nm": 68, "650 nm": 68}, "permittivity_at_633_nm": {"ε1": -12, "ε2": 36}, "interband_ε2": {"0.5 eV": 47, "0.75 eV": 44, "1 eV": 29, "1.25 eV": 32, "1.5 eV": 39, "2 eV": 33, "3 eV": 15, "5 eV": 5.8}, "plasmonic_quality_−ε1/ε2_at_633_nm": 0.32, "colour_CIELAB": {"L*": 85, "a*": 0, "b*": 8, "C*": 8}, "sunlight_absorbed_by_an_opaque_piece_percent": 38, "daylight_through_a_10_nm_film_percent": 17, "width_of_hyperbolic_range_eV": 0.0, "absorption_of_a_small_sphere_in_water_um2_per_um3": {"400 to 700 nm": 13, "700 to 1350 nm": 3.2}, "mean_interband_ε2_from_800_to_2500_nm": 37}, "structure": {"cell": {"a": 3.967, "c": 16.057}, "sites": [["Ta", "1a", 0, 0, 0], ["Pd", "1c", 0.5, 0.5, 0], ["Pd", "1d", 0.5, 0.5, 0.5], ["Pd", "2h", 0.5, 0.5, 0.2446], ["Pd", "4i", 0, 0.5, 0.1173], ["Pd", "4i", 0, 0.5, 0.3734], ["In", "1b", 0, 0, 0.5], ["In", "2g", 0, 0, 0.2506]], "relaxed_in": "r²SCAN", "starting_structure": "a calculated one from the Alexandria database"}, "ground_state": {"method": "r²SCAN", "program": "dft", "energy_above_hull_meV_per_atom": 7, "magnetic_order": "none"}, "notes_on_the_results": {"notes": ["The free electrons' plasma energy is 3.45 eV (3.9 across c and 2.2 along c). The plasmon is given for light polarised across c, where the crystal conducts best. That polarisation's ε₁ first rises through zero at 0.75 eV, but with an ε₂ of 36 that is too damped to count as a plasmon. That polarisation has no plasmon up to 24 eV.", "Up to 8 eV, the mean ε₂ of the transitions between bands has a local peak of 47 at 1.7 eV. For light polarised across c, the ε₂ of the transitions between bands is already over 1 at 0.3 eV, the lowest energy that is looked at, so no onset is given.", "The absorption of a small sphere of it in water has no strong, clear peak between 0.5 and 5 eV, but rises to 89 μm² per μm³ by 5 eV. The sphere's plasmon needs ε₁ near −3.5 and a small ε₂.", "From 0.3 eV, the lowest energy that is looked at, to 0.75 eV, ε₁ is negative for one polarisation and positive for another, and that is the widest of several such stretches. But to count as hyperbolic it has to be larger in size than ε₂ in both, and no such range is 0.05 eV wide. Within that stretch it comes nearest at 0.50 eV, where ε is −26 + 52i across c and 31 + 64i along c."]}, "run_times": {"this_property": ["r²SCAN single point with independent-particle optics (16 atoms, 256 k-points, 128-point k-mesh for the optics, 276 bands, k·p interpolation between the k-points): 4.5 min on 4 vCPUs (AMD EPYC)."]}}